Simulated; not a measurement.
{"formula": "ZnTa2O6", "space_group": "C2/m", "property": "spin–orbit splittings at the band edges", "method": {"name": "r²SCAN with spin–orbit coupling", "program": "dft", "known_error": "In our tests on 11 semiconductors with no atom heavier than tellurium, r²SCAN's split-off energies were typically 5% under the measured ones (in Carrier and Wei, arXiv:cond-mat/0403409), while its gaps are usually too narrow, and its spin splittings have had only one test against measurement (Sakano et al., arXiv:1205.3005)."}, "notes": ["The bands, and so the gap, were made self-consistent with spin–orbit coupling, with no atom moved.", "The crystal has an inversion, which with time reversal keeps every level twofold, so no band's spins are split.", "Coordinates of k are in the reciprocal axes of the conventional cell.", "The remaining notes are on the crystal's structure and ground state.", "In a wide-gap oxide of Ti, V, Nb, Ta, Mo or W, the gap in r²SCAN is typically 0 to 15% below the measured edge of absorption, by our tests."], "structure": {"cell": {"a": 9.814, "b": 3.78, "c": 6.5, "beta": 114.23}, "sites": [["Zn", "2a", 0, 0, 0], ["Ta", "4i", 0.1822, 0, 0.6461], ["O", "4i", 0.012, 0, 0.7088], ["O", "4i", 0.3035, 0, 0.431], ["O", "4i", 0.3444, 0, 0.9103]], "relaxed_in": "r²SCAN", "starting_structure": "a guess, made by putting other elements into a known structure and scaling its cell"}, "values": {"r²SCAN_gap_without_the_coupling_eV": 4.44, "r²SCAN_gap_with_the_coupling_eV": 4.41, "valence_top_at": "zone-boundary point k = (0.5, 0.5, −0.5)", "conduction_bottom_at": "zone-boundary point k = (1, 0, 0)", "valence_spin_splitting_meV": 0, "valence_spin_splitting_coefficient_α_eV_Å": 0, "conduction_spin_splitting_meV": 0, "conduction_spin_splitting_coefficient_α_eV_Å": 0}, "measured": ["Measured on ZnTa2O6 (Pbcn): band gap 4.36 eV."], "ground_state": {"method": "r²SCAN", "program": "dft", "energy_above_hull_meV_per_atom": 78, "magnetic_order": "none"}, "notes_on_the_results": {"notes": ["Without the coupling, neither edge is a threefold level that lies clear of the other bands, so no split-off energy is given.", "The remaining notes are on the crystal's structure and ground state.", "The crystal lies 78 meV per atom above another structure of this formula, a measured one (COD 2002311) in space group Pbcn."]}, "run_times": {"this_property": ["r²SCAN+SOC single point with band energies (9 atoms, 100 k-points, with a search for the band edges over many further k-points): 8 s on 16 vCPUs (AMD EPYC)."]}}